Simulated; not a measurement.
{"material": "amorphous SiO₂/largely crystalline HfO₂ with an oxide layer of La", "family": "dipole layers between amorphous silica and largely crystalline hafnia", "design": {"dopant": "La", "codopant": null, "share": 50}, "added_cations_1e14_per_cm2": {"La": 7.26}, "method": "Learned potentials made this structure. NEP89 quenched the two films, and PET-MAD relaxed them, and then, with every mass set to 25 u, melted the middle of the stack at 5000 K, held it at 3200 K for 4.5 ps, cooled it to 1400 K in 9 ps and then to 100 K, and relaxed it. r²SCAN at 500 eV (PAW, Γ point, dipole correction) then relaxed it for up to 12 steps, towards 0.12 eV/Å. Atoms tagged 0 stayed where the potentials put them, and those tagged 2 moved as one body. The undoped stacks' and crystalline oxides' values were calculated beforehand in the DFT code, with the same PAW files. A threshold shift is the vacuum step of a blank, which is the same stack with a layer of HfO₂, less this stack's.", "check_against_measurements": "This method missed its check: for six elements, differences between mean shifts were 0.32 V off, where 0.25 was allowed and predicting no change gives 0.44. That supports a large change's direction, and not its size. The other quantities are unchecked.", "limits": "There is no silicon channel, gate metal or fixed charge, and the layer was put at the interface by hand. The potentials have no explicit long-range electrostatics. PET-MAD's energies favour large dipoles more than r²SCAN's do, so it probably exaggerates differences between layers. The slab's free faces can set its gap. The melt's height is fixed by an assumed volume for each oxide, which the added thickness mostly repeats.", "note": "This is one small glass. Its step scatters from glass to glass by 0.6 to 1.2 V, depending on the layer, so only the mean of many is a prediction. A state's shares are as the DFT code divides it among the atoms, and another division would give other shares.", "zero_of_the_shifts": "The blank only adds HfO₂ to HfO₂, which should shift nothing, yet its vacuum step lies 0.26 ± 0.05 V from that of the stack with no layer, for an unknown cause. So the zero of these shifts is unsure by about that much, and those from the blank were mostly more negative than the measured ones.", "threshold_shift_of_all_cells_V": {"mean": -0.573, "standard_error": 0.06, "cells": 127, "mean_from_the_stack_with_no_layer": -0.309}, "r2SCAN": {"vacuum_step_hafnia_less_silica_eV": -0.272, "slab_gap_eV": 3.833, "highest_filled_state_shares": {"O": 0.95, "Si": 0.0, "Hf": 0.05, "La": 0.0}, "lowest_empty_state_shares": {"O": 0.46, "Si": 0.01, "Hf": 0.47, "La": 0.06}, "threshold_shift_V": -1.117, "largest_force_left_eV_per_angstrom": 0.108, "dopants": {"La": {"effective_coordination_number": 5.53, "oxygen_bond_angstrom": 2.447, "share_of_its_oxygens_on_Si": 0.52, "share_of_its_oxygens_on_Hf": 0.55}}, "Si_O_Si_bridges": 39, "oxygens_on_one_Si": 18, "O_O_bonds": 0}, "structure_from_the_learned_potentials": {"cell_angstrom": [10.5, 10.5, 29.0], "elements": "O O O Si O O Si Si O O O O O O Si O O Si Si O O O Si O O Si Si Si Si O O O Si Si O O O O O O O O O Si O Si O O O O O O Si Si Si O Si O Si O Si O O Si O Si Si O O O O O O O Hf O O O Hf O O O Hf O O O O Hf Hf Hf O Hf Hf Hf O Hf Hf O Hf O Hf Hf O O O Hf Hf O O O O O Hf O O O Hf O O O Hf Hf O Hf O Hf Hf O O O O O O O O O Hf O O O O O O O La La O La O O O O La O O O La O O O O La La La", "tags": "00101011101100111000011000001111010101111000110011001100011111110000110021212221121112122211212111211121221221111212221222212111111222112222121211111111111111111111", "positions_angstrom": [[1.993, 1.491, 8.696], [4.124, 2.274, 7.299], [3.675, 5.98, 10.629], [9.264, 4.665, 5.775], [8.58, 8.91, 9.8], [5.684, 2.677, 5.268], [4.493, 9.745, 9.331], [5.536, 1.024, 11.496], [8.273, 0.794, 10.211], [8.797, 4.752, 7.329], [9.192, 7.838, 12.223], [1.296, 5.683, 9.326], [2.145, 7.383, 7.759], [10.11, 0.345, 8.451], [7.416, 5.589, 10.49], [8.853, 6.332, 10.158], [3.279, 3.699, 9.524], [0.971, 0.713, 7.688], [4.201, 2.12, 5.693], [4.209, 0.537, 5.331], [8.827, 8.846, 5.784], [5.991, 0.269, 12.865], [8.693, 10.312, 9.032], [0.707, 1.694, 6.406], [6.186, 9.282, 5.764], [2.077, 8.446, 6.526], [9.853, 7.606, 6.094], [4.667, 9.713, 6.152], [5.888, 0.249, 14.553], [2.345, 10.044, 12.566], [7.719, 4.796, 11.856], [6.872, 4.864, 9.113], [0.854, 7.152, 8.724], [8.155, 2.245, 10.884], [7.365, 2.613, 7.398], [6.519, 2.32, 11.284], [4.688, 10.034, 7.74], [3.09, 10.172, 10.029], [1.729, 6.281, 13.567], [0.443, 7.934, 10.099], [1.385, 1.526, 11.405], [10.065, 7.369, 7.72], [2.804, 2.816, 5.12], [7.881, 3.848, 8.316], [5.624, 0.036, 10.207], [8.658, 4.579, 19.187], [1.689, 9.894, 7.131], [1.978, 3.761, 7.397], [1.735, 4.456, 11.549], [4.584, 7.916, 12.244], [3.549, 8.567, 5.851], [7.71, 10.076, 7.787], [2.655, 0.557, 11.353], [2.467, 4.958, 10.212], [2.926, 2.761, 8.266], [8.186, 3.61, 5.101], [1.425, 3.113, 6.012], [4.644, 8.15, 9.521], [9.38, 7.824, 10.632], [9.435, 7.847, 16.702], [4.724, 7.192, 10.818], [8.905, 2.305, 12.298], [0.298, 1.198, 20.199], [1.58, 6.038, 16.717], [9.304, 6.249, 5.358], [7.235, 2.443, 5.776], [7.643, 9.903, 6.177], [7.726, 0.898, 5.485], [8.63, 3.222, 9.645], [3.999, 1.516, 11.678], [0.268, 4.088, 5.441], [0.856, 7.983, 5.543], [8.387, 4.714, 23.846], [1.918, 7.656, 16.466], [1.842, 2.962, 23.47], [6.537, 5.925, 17.169], [8.384, 1.215, 23.842], [0.371, 9.963, 22.085], [9.757, 8.212, 22.371], [9.917, 8.401, 20.238], [8.548, 3.85, 15.89], [0.369, 2.964, 22.083], [3.536, 8.612, 18.38], [7.488, 9.788, 18.224], [9.26, 3.312, 18.331], [3.094, 9.97, 21.887], [4.823, 10.086, 18.068], [1.843, 9.963, 23.472], [1.843, 6.461, 23.466], [7.094, 6.462, 23.474], [4.181, 6.632, 18.146], [0.582, 3.068, 19.532], [4.509, 8.214, 22.368], [0.831, 9.778, 19.83], [3.137, 8.215, 23.838], [6.043, 10.072, 19.667], [6.016, 6.237, 19.178], [7.002, 7.852, 19.661], [7.09, 2.962, 23.471], [8.702, 6.043, 18.445], [5.532, 2.845, 19.667], [8.606, 5.819, 16.285], [0.694, 1.214, 23.898], [0.213, 3.681, 13.973], [3.137, 4.712, 23.837], [9.757, 1.213, 22.371], [8.72, 8.266, 18.638], [5.946, 8.216, 23.899], [5.619, 2.962, 22.08], [6.538, 1.635, 15.148], [0.175, 5.412, 16.132], [1.452, 5.886, 18.287], [0.538, 9.175, 16.572], [3.096, 6.464, 21.882], [5.097, 4.391, 14.588], [5.622, 6.464, 22.084], [4.504, 1.212, 22.371], [0.696, 4.715, 23.896], [1.347, 2.749, 17.71], [8.345, 9.963, 21.887], [7.092, 9.963, 23.471], [9.755, 4.713, 22.371], [8.387, 8.213, 23.844], [4.822, 5.69, 16.041], [0.696, 8.21, 23.897], [2.722, 5.971, 19.84], [0.226, 3.137, 15.974], [6.958, 1.518, 19.325], [4.654, 1.138, 20.266], [2.808, 5.202, 16.04], [4.607, 4.964, 20.146], [8.344, 6.463, 21.888], [0.372, 6.462, 22.077], [5.945, 4.713, 23.895], [0.902, 9.703, 14.795], [10.062, 9.879, 18.238], [4.508, 4.712, 22.366], [5.943, 1.212, 23.897], [3.09, 2.958, 21.884], [3.136, 1.214, 23.846], [4.861, 7.273, 15.004], [8.341, 2.966, 21.887], [9.866, 1.372, 15.842], [5.623, 9.964, 22.078], [7.271, 3.577, 13.851], [10.321, 5.509, 12.58], [2.08, 8.104, 19.679], [3.42, 1.487, 16.802], [9.811, 4.599, 20.289], [2.056, 10.015, 17.87], [6.888, 9.522, 14.888], [6.294, 6.701, 10.888], [2.878, 8.329, 13.947], [4.864, 2.993, 17.859], [2.003, 2.344, 15.107], [1.951, 4.285, 20.196], [7.94, 1.346, 17.149], [4.62, 8.419, 20.102], [4.353, 0.081, 15.043], [7.931, 6.098, 14.476], [7.073, 4.449, 19.577], [6.81, 7.858, 13.393], [0.351, 1.058, 13.355], [2.75, 4.112, 13.658]]}, "structure_after_r2SCAN": {"cell_angstrom": [10.5, 10.5, 29.0], "elements": "O O O Si O O Si Si O O O O O O Si O O Si Si O O O Si O O Si Si Si Si O O O Si Si O O O O O O O O O Si O Si O O O O O O Si Si Si O Si O Si O Si O O Si O Si Si O O O O O O O Hf O O O Hf O O O Hf O O O O Hf Hf Hf O Hf Hf Hf O Hf Hf O Hf O Hf Hf O O O Hf Hf O O O O O Hf O O O Hf O O O Hf Hf O Hf O Hf Hf O O O O O O O O O Hf O O O O O O O La La O La O O O O La O O O La O O O O La La La", "tags": "00101011101100111000011000001111010101111000110011001100011111110000110021212221121112122211212111211121221221111212221222212111111222112222121211111111111111111111", "positions_angstrom": [[1.993, 1.491, 8.696], [4.124, 2.274, 7.299], [3.7, 5.979, 10.592], [9.264, 4.665, 5.775], [8.602, 8.831, 9.744], [5.684, 2.677, 5.268], [4.56, 9.745, 9.322], [5.793, 0.801, 11.519], [8.373, 0.718, 10.243], [8.797, 4.752, 7.329], [9.194, 7.828, 12.208], [1.309, 5.674, 9.276], [2.145, 7.383, 7.759], [10.11, 0.345, 8.451], [7.43, 5.549, 10.465], [8.88, 6.272, 10.16], [3.292, 3.695, 9.523], [0.971, 0.713, 7.688], [4.201, 2.12, 5.693], [4.209, 0.537, 5.331], [8.827, 8.846, 5.784], [6.363, -0.043, 12.792], [8.712, 10.256, 9.024], [0.707, 1.694, 6.406], [6.186, 9.282, 5.764], [2.077, 8.446, 6.526], [9.853, 7.606, 6.094], [4.667, 9.713, 6.152], [6.032, 0.014, 14.459], [2.255, 9.871, 12.409], [7.661, 4.681, 11.776], [6.863, 4.84, 9.092], [0.854, 7.152, 8.724], [8.261, 2.202, 10.85], [7.365, 2.613, 7.398], [6.644, 2.183, 11.315], [4.688, 10.034, 7.74], [3.236, 10.328, 10.043], [1.742, 6.234, 13.555], [0.459, 7.92, 10.105], [1.851, 1.755, 11.732], [10.065, 7.369, 7.72], [2.804, 2.816, 5.12], [7.881, 3.848, 8.316], [5.784, -0.071, 10.159], [8.796, 4.13, 18.934], [1.689, 9.894, 7.131], [1.978, 3.761, 7.397], [1.723, 4.491, 11.504], [4.68, 7.921, 12.176], [3.549, 8.567, 5.851], [7.71, 10.076, 7.787], [2.866, 0.534, 11.484], [2.472, 4.973, 10.185], [2.926, 2.761, 8.266], [8.186, 3.61, 5.101], [1.425, 3.113, 6.012], [4.61, 8.143, 9.478], [9.392, 7.768, 10.624], [9.553, 7.474, 16.519], [4.765, 7.177, 10.761], [9.067, 2.272, 12.222], [0.45, 0.716, 20.017], [1.719, 5.65, 16.518], [9.304, 6.249, 5.358], [7.235, 2.443, 5.776], [7.643, 9.903, 6.177], [7.726, 0.898, 5.485], [8.664, 3.174, 9.593], [4.298, 1.252, 11.95], [0.268, 4.088, 5.441], [0.856, 7.983, 5.543], [8.565, 4.191, 23.626], [2.119, 7.279, 16.391], [2.021, 2.438, 23.25], [6.655, 5.604, 16.988], [8.562, 0.692, 23.622], [0.549, 9.439, 21.865], [9.935, 7.688, 22.151], [10.107, 7.895, 20.031], [8.676, 3.609, 15.686], [0.547, 2.44, 21.863], [3.624, 8.096, 18.15], [7.607, 9.298, 18.028], [9.435, 2.89, 18.048], [3.272, 9.446, 21.667], [4.926, 9.553, 17.874], [2.021, 9.439, 23.252], [2.021, 5.938, 23.246], [7.272, 5.938, 23.254], [4.284, 6.118, 17.927], [0.7, 2.588, 19.354], [4.687, 7.691, 22.149], [0.99, 9.307, 19.657], [3.315, 7.691, 23.618], [6.17, 9.571, 19.434], [6.094, 5.842, 19.038], [7.195, 7.393, 19.531], [7.268, 2.438, 23.251], [8.898, 5.614, 18.253], [5.689, 2.365, 19.456], [8.685, 5.536, 16.128], [0.872, 0.69, 23.678], [0.418, 3.434, 13.892], [3.316, 4.188, 23.617], [9.935, 0.689, 22.151], [8.862, 7.814, 18.484], [6.124, 7.693, 23.679], [5.797, 2.438, 21.861], [6.54, 1.439, 15.042], [0.281, 5.135, 15.933], [1.591, 5.401, 18.08], [0.675, 8.737, 16.467], [3.274, 5.94, 21.663], [5.182, 4.133, 14.365], [5.8, 5.941, 21.864], [4.682, 0.688, 22.151], [0.874, 4.192, 23.676], [1.474, 2.3, 17.536], [8.523, 9.439, 21.668], [7.27, 9.439, 23.251], [9.933, 4.189, 22.151], [8.566, 7.689, 23.624], [4.913, 5.39, 15.851], [0.874, 7.686, 23.677], [2.848, 5.465, 19.641], [0.305, 2.859, 15.87], [7.097, 1.038, 19.062], [4.832, 0.636, 20.059], [2.915, 4.816, 15.802], [4.741, 4.468, 19.939], [8.522, 5.939, 21.668], [0.55, 5.938, 21.857], [6.123, 4.189, 23.676], [1.02, 9.447, 14.764], [10.176, 9.462, 18.079], [4.686, 4.189, 22.147], [6.121, 0.688, 23.677], [3.268, 2.435, 21.664], [3.314, 0.691, 23.626], [4.953, 7.026, 14.899], [8.519, 2.443, 21.667], [9.895, 1.15, 15.542], [5.802, 9.44, 21.858], [7.336, 3.372, 13.742], [10.392, 5.437, 12.739], [2.24, 7.627, 19.512], [3.465, 1.066, 16.64], [9.915, 4.087, 20.076], [2.182, 9.584, 17.759], [7.077, 9.383, 14.967], [6.336, 6.698, 10.812], [2.964, 8.14, 13.826], [4.933, 2.489, 17.697], [2.08, 1.942, 14.951], [2.067, 3.795, 20.026], [8.026, 0.811, 16.894], [4.811, 7.766, 19.846], [4.481, -0.267, 14.795], [8.067, 5.896, 14.3], [7.207, 4.004, 19.303], [6.892, 7.703, 13.382], [0.387, 0.816, 13.306], [2.807, 3.609, 13.417]]}, "run_times": ["melt and quench of 2 cells with the learned potential PET-MAD, 64 runs (164 atoms): 2,375 to 5,383 s each on 4 vCPUs (AMD EPYC, Intel Xeon).", "r²SCAN relaxation, 128 runs (164 atoms): 133 to 978 s each on 16 vCPUs (AMD EPYC, Intel Xeon).", "HSE06 single point, 4 runs (164 atoms): 462 to 799 s each on 16 vCPUs (AMD EPYC, Intel Xeon)."]}